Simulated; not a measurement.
{"material": "amorphous Si₄₅Al₄₂Hf₁₃ oxide", "nominal_atomic_percent": {"Al": 15.05, "Hf": 4.66, "O": 64.16, "Si": 16.13}, "how_its_cells_were_made": "The learned potential PET-MAD-S 1.6 cooled 6 melts of about 100 atoms (starting temperature 3500 to 4200 K) at 77 to 93 K/ps, with its pressure corrected to DFT's, to 45% of their starting temperature, and then to 300 K in a few ps. VASP, in r²SCAN+rVV10 without spin, then relaxed each glass's atoms and volume at 0 K. Springs kept the hot anions from pairing. So fast a quench leaves more disorder than a real glass has, and the composition may really crystallise or unmix.", "cell": "Number 5 of 6. One cell's values scatter about the glass's.", "atoms_in_the_cell": {"Al": 14, "Hf": 5, "O": 63, "Si": 16}, "structure": {"method": "A learned potential's quench, last relaxed in r²SCAN+rVV10 by our DFT code.", "cubic_cell_side_angstrom": 10.785, "positions_angstrom": {"Al": [[4.13, 4.69, 1.96], [9.21, 7.36, 1.92], [7.44, 9.55, 6.55], [8.22, 6.35, 5.88], [6.69, 2.86, 0.5], [4.49, 6.66, 8.93], [5.02, 7.66, 6.26], [2.79, 7.41, 0.57], [9.89, 7.8, 7.36], [2.99, 3.87, 7.97], [5.89, 5.13, 6.24], [10.44, 3.3, 1.41], [4.73, 1.69, 2.64], [0.91, 1.35, 10.38]], "Hf": [[3.83, 1.71, 10.47], [1.69, 4.82, 10.37], [6.59, 6.92, 3.28], [5.75, 1.2, 8.09], [0.65, 4.92, 6.31]], "O": [[8.64, 8.38, 3.29], [0.54, 4.57, 4.37], [3.79, 1.97, 4.27], [2.88, 8.78, 1.57], [5.85, 8.74, 3.09], [6.11, 4.51, 0.63], [8.18, 10.26, 5.17], [6.96, 10.52, 7.87], [5.81, 6.75, 10.09], [8.2, 7.96, 6.78], [7.58, 6.63, 1.46], [10.19, 7.11, 8.9], [1.13, 4.34, 1.78], [7.12, 2.49, 7.32], [9.28, 3.69, 8.36], [4.38, 10.68, 9.33], [6.48, 2.09, 2.11], [3.46, 8.01, 9.81], [5.25, 5.82, 2.69], [0.68, 9.25, 9.79], [5.99, 0.56, 3.87], [8.18, 5.34, 4.3], [10.42, 4.38, 10.63], [3.99, 2.57, 8.58], [3.91, 7.46, 4.95], [3.34, 4.32, 3.52], [4.42, 0.85, 6.57], [9.44, 3.48, 2.81], [1.96, 6.54, 3.32], [1.26, 4.34, 8.2], [5.87, 1.85, 10.13], [2.39, 9.68, 7.93], [8.39, 0.28, 2.77], [5.9, 9.18, 5.68], [4.21, 0.36, 1.66], [1.86, 0.48, 5.38], [0.65, 0.8, 8.75], [9.38, 3.56, 5.82], [7.52, 4.97, 6.89], [1.79, 6.46, 6.01], [8.34, 3.01, 0.03], [10.47, 10.27, 4.07], [6.42, 6.66, 5.37], [2.07, 2.81, 10.33], [10.29, 6.22, 2.54], [4.68, 8.39, 7.84], [3.22, 5.71, 0.83], [10.66, 1.72, 0.86], [8.09, 5.47, 9.93], [3.92, 10.18, 4.4], [4.92, 6.08, 7.27], [5.21, 3.86, 5.37], [1.6, 8.72, 4.65], [10.63, 9.37, 7.28], [3.36, 5.25, 9.1], [2.72, 3.73, 6.15], [7.69, 2.55, 4.34], [9.71, 8.2, 0.55], [1.18, 6.87, 10.77], [9.94, 6.31, 6.34], [1.82, 0.0, 2.82], [4.17, 2.92, 1.43], [2.26, 0.33, 0.21]], "Si": [[6.85, 5.87, 0.12], [3.47, 0.66, 5.32], [8.3, 3.52, 7.1], [2.34, 7.29, 4.72], [10.76, 7.86, 10.2], [3.71, 3.59, 4.85], [9.0, 4.14, 9.89], [2.77, 10.36, 1.59], [8.94, 9.92, 3.82], [1.26, 10.22, 4.23], [7.34, 1.37, 3.31], [3.71, 9.31, 8.77], [0.84, 10.03, 8.36], [8.79, 3.8, 4.22], [0.81, 5.41, 3.0], [5.47, 9.79, 4.22]]}}, "density": {"method": "The volume that VASP's r²SCAN+rVV10 gave after the learned potential's quench.", "known_error": "It was 4% from the measured density (root mean square) in 45 oxide glasses and dense films.", "g_per_cm3": 3.61}, "thermal_conductivity": {"method": "Calculated by the harmonic theory of Allen and Feldman, in r²SCAN+rVV10 without spin, by our plane-wave PAW DFT code. That relaxed the cell's atoms again at its volume, to 0.003 eV/Å, and found its force constants by perturbation theory, at 500 eV and Γ. They were interpolated to 4×4×4 wavevectors, with the long-ranged forces of the Born charges. A mode's diffusivity sums its couplings to the others by the heat flux, and we gave that sum's delta function a Gaussian's standard deviation of 1.5 meV, which is four spacings of the lower half of the modes. The modes have Bose–Einstein statistics, and the structure is frozen at every temperature. Anharmonicity, the long free paths of sound waves, any electrons' heat and a film's interfaces are left out.", "known_error": "It usually reads low, and it failed its check on films. For about 55 bulk oxide glasses at room temperature, it gave a median 0.8 of the measured value, and 0.65 to 1.1 for eight in ten. About a quarter of those were measured as diffusivities, which we multiplied by our own heat capacities. For 19 oxide and nitride films the median was 0.8 too, but that range was 0.5 to 1.6, and it predicted the changes between one laboratory's films no better than assuming none. In–Zn and In–Ga–Zn oxides read 0.45 to 0.75, and no oxide of Hf or Zr could be checked. Other temperatures are nearly unchecked, and the cold values can be much lower still, as Si₃N₄'s was at 100 K.", "cautions": ["Some of these results are doubtful; see the notes after them."], "at_300_k_w_per_m_k": 0.862, "along_x_y_and_z_at_300_k_w_per_m_k": [0.901, 0.835, 0.851], "by_temperature_w_per_m_k": {"100 K": 0.399, "150 K": 0.572, "200 K": 0.699, "250 K": 0.793, "300 K": 0.862, "400 K": 0.956, "500 K": 1.01, "600 K": 1.05}, "notes_on_the_results": {"cautions": ["In this cell, some interpolated modes away from Γ are imaginary, and are left out."]}}, "dielectric_response": {"method": "Perturbation theory in r²SCAN+rVV10 by our DFT code, on a shifted 2×2×2 mesh, with the ions' part from the harmonic modes at Γ. One soft mode can dominate that part in a cell.", "known_error": "These weren't themselves checked against measurements. In 356 oxide cells both constants were a median 2% above those of a method in VASP, whose static constant erred by about 25% against measured oxides. That one was 1.6 to 1.8 times too high for five of nine films with much La or Zr, and only 0.4 to 0.6 of the four highest measured constants, those of Nb₂O₅, SrTa₂O₆, LaLuO₃ and a bismuth borate.", "electronic_dielectric_constant": 2.67, "static_dielectric_constant": 7.26, "mean_born_charges_e": {"Al": 2.77, "Hf": 4.47, "O": -1.81, "Si": 3.3}}, "run_times": ["r²SCAN+rVV10 relaxation, perturbation theory with a field and Allen–Feldman sums in our DFT code (98 atoms): 393 s on 16 vCPUs (AMD EPYC)."]}